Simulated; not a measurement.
{"material": "amorphous Si₇₂Al₂₈ oxynitride with 37% N", "family": "silicate glasses and oxynitrides", "design": {"base": "Si", "second": "Al", "second_percent": 28, "third": null, "third_percent": 0, "fourth": null, "fourth_percent": 0, "nitrogen": 37}, "nominal_atomic_percent": {"Al": 10.9, "N": 22.6, "O": 38.48, "Si": 28.02}, "method": "One cell of this glass, which learned potentials quenched from the melt and DFT then relaxed. One cell's values scatter about the glass's. Springs kept the hot anions from pairing. So fast a quench leaves more disorder than a real glass has, and the composition may really crystallise or unmix. VASP then calculated the cells in r²SCAN+rVV10 at one k-point, without spin. A learned potential proposes how the ions follow a strain or a field, and directions in which it slides are pinned. That can leave one cell's modulus a fifth too high. The moduli are Voigt's averages, an upper bound. Neighbours are counted within 1.32 times the cation's usual distance to its three nearest anions, and their means are over the cations. The mean bond length averages each kind of bond's median. The formation energy is from the elements' crystals and molecules, with no correction. The electrons' responses are plain r²SCAN's. The spectrum is of independent electrons on a finer mesh, with the empty bands raised by HSE06's shift. Tauc's line is fitted where α is 30,000 to 200,000 per cm, and no gap is given where it ends well below the cells' lowest transitions. The index is at 633 nm, from ε∞ in a finite field, with that spectrum's dispersion.", "check_against_measurements": {"summary": "Against measurements on dense films and bulk glasses of oxides and oxynitrides, this method's mean error, and its root-mean-square error in a change, were: density 1% low and 5% (45 cases); Young's modulus 18% low and 21% (29 cases); index 1% high and 3% (34 cases); dielectric constant κ 3% low and 37% (76 cases); Tauc gap 13% low and 23% (31 cases, and 1 with no value). Over amorphous materials of all sorts, they were 1% high and 2% for 50 bond lengths, and 1% high and 13% for 53 coordination numbers. No formation energy or thermal conductivity was compared.", "properties": {"density": {"bar": "met", "least_change_taken_as_resolved": "12%"}, "Young's modulus": {"bar": "missed, with an error in a change of 21% (23% among films), against a bar of 11% and 64% for predicting no change", "least_change_taken_as_resolved": "26%"}, "refractive index": {"bar": "missed, with an error in a change of 4.1% among films, against a bar of 3.5% and 19% for predicting no change", "least_change_taken_as_resolved": "7%"}, "dielectric constant κ": {"bar": "missed, with an error in a change of 37% (45% among films), against a bar of 15% and 90% for predicting no change", "least_change_taken_as_resolved": "45%"}, "Tauc gap": {"bar": "missed, with an error in a change of 23%, against a bar of 9% and 39% for predicting no change", "least_change_taken_as_resolved": "26%"}, "mean bond length": {"bar": "missed, with an error in a change of 2.7% among films, against a bar of 2% and 22% for predicting no change", "least_change_taken_as_resolved": "4%"}, "mean coordination number": {"bar": "missed, with an error in a change of 13% (15% among films), against a bar of 10% and 69% for predicting no change", "least_change_taken_as_resolved": "17%"}}}, "atoms_in_the_cell": {"Al": 11, "N": 23, "O": 40, "Si": 29}, "density_g_per_cm3": 2.751, "youngs_modulus_gpa": 143.652, "mean_coordination": 4.025, "mean_bond_length_angstrom": 1.719, "formation_energy_ev_per_atom": -2.211, "static_dielectric_constant": 6.398, "refractive_index": 1.73, "tauc_gap_ev": 5.192, "bulk_modulus_gpa": 99.247, "shear_modulus_gpa": 57.061, "electronic_dielectric_constant": 2.933, "hse06_gap_between_levels_at_gamma_ev": 4.544, "failures": [], "structure_from_the_learned_potential": {"cubic_cell_side_angstrom": 10.802, "positions_angstrom": {"Al": [[3.031, 5.616, 7.669], [5.334, 10.542, 4.04], [0.692, 5.401, 4.525], [4.763, 7.08, 0.917], [10.796, 4.401, 8.488], [5.935, 0.66, 1.029], [10.3, 0.375, 4.06], [4.697, 7.628, 5.597], [7.346, 4.371, 4.768], [4.6, 9.726, 9.641], [2.363, 8.321, 0.49]], "N": [[7.922, 1.245, 7.421], [6.446, 9.132, 9.193], [1.82, 9.708, 1.563], [6.771, 3.331, 3.251], [10.339, 1.026, 5.824], [10.705, 0.609, 0.487], [10.51, 9.395, 4.53], [1.831, 9.752, 6.254], [9.162, 9.761, 9.737], [0.648, 8.681, 10.495], [6.395, 1.021, 4.955], [5.943, 4.226, 5.974], [7.716, 0.196, 0.517], [4.673, 0.547, 10.534], [0.681, 8.127, 7.953], [8.002, 8.306, 3.741], [8.544, 3.028, 5.103], [8.7, 0.963, 3.289], [2.061, 1.751, 6.876], [0.844, 6.96, 5.555], [9.594, 9.612, 1.999], [9.82, 3.171, 7.586], [10.711, 10.733, 8.043]], "O": [[10.458, 7.285, 2.759], [9.978, 5.039, 3.737], [2.048, 4.582, 0.963], [4.209, 3.351, 4.085], [4.119, 8.515, 0.07], [10.305, 5.343, 1.07], [8.827, 2.032, 9.797], [5.74, 10.377, 7.078], [6.553, 7.907, 6.458], [3.346, 7.385, 6.972], [2.27, 8.843, 3.92], [3.161, 4.388, 6.146], [0.249, 2.929, 1.785], [5.275, 5.783, 10.671], [4.721, 4.688, 8.241], [5.005, 2.195, 1.595], [8.328, 9.634, 6.983], [1.624, 4.431, 7.777], [9.148, 7.448, 6.21], [7.468, 8.318, 0.848], [5.693, 7.326, 2.347], [4.965, 9.04, 4.744], [2.997, 5.881, 9.414], [1.079, 0.753, 3.095], [4.379, 4.721, 2.093], [3.026, 6.868, 1.489], [2.064, 5.287, 3.495], [5.397, 2.113, 7.464], [0.604, 3.702, 5.493], [2.418, 1.744, 0.913], [8.105, 6.146, 2.102], [4.483, 6.102, 4.826], [10.161, 5.88, 7.907], [0.269, 3.749, 10.034], [3.796, 0.155, 3.224], [3.179, 9.44, 8.63], [6.431, 10.522, 2.506], [3.995, 3.347, 10.268], [7.208, 3.701, 8.438], [7.424, 6.06, 4.778]], "Si": [[1.06, 0.448, 6.792], [7.643, 9.338, 10.395], [4.502, 4.533, 5.175], [1.907, 3.318, 6.573], [6.34, 1.045, 6.657], [9.669, 8.578, 3.342], [1.134, 8.648, 5.07], [6.815, 9.242, 7.512], [9.663, 5.885, 2.423], [8.422, 2.609, 8.324], [2.847, 5.348, 2.125], [0.219, 9.752, 0.956], [7.82, 7.471, 5.321], [2.313, 8.685, 7.518], [10.732, 9.24, 9.06], [5.853, 3.679, 7.529], [9.259, 0.192, 7.102], [8.157, 10.621, 2.196], [9.949, 2.802, 5.953], [2.404, 10.21, 3.031], [7.574, 2.007, 4.104], [5.167, 3.42, 2.754], [9.221, 0.61, 10.428], [0.936, 1.503, 1.519], [3.883, 1.941, 0.264], [0.511, 4.151, 0.727], [10.578, 7.063, 6.929], [4.231, 4.914, 9.851], [7.258, 7.511, 2.305]]}}, "structure_relaxed_by_dft": {"cubic_cell_side_angstrom": 10.776, "positions_angstrom": {"Al": [[3.018, 5.612, 7.64], [5.328, 10.528, 4.032], [0.691, 5.378, 4.517], [4.754, 7.068, 0.917], [10.773, 4.388, 8.476], [5.924, 0.666, 1.021], [10.276, 0.378, 4.054], [4.669, 7.612, 5.565], [7.338, 4.362, 4.754], [4.59, 9.703, 9.609], [2.36, 8.299, 0.487]], "N": [[7.897, 1.245, 7.409], [6.429, 9.093, 9.171], [1.824, 9.682, 1.569], [6.766, 3.329, 3.243], [10.319, 1.022, 5.818], [10.675, 0.601, 0.494], [10.484, 9.379, 4.519], [1.826, 9.727, 6.239], [9.139, 9.728, 9.706], [0.662, 8.661, 10.467], [6.386, 1.021, 4.947], [5.932, 4.223, 5.954], [7.693, 0.183, 0.507], [4.677, 0.552, 10.491], [0.674, 8.1, 7.933], [7.966, 8.305, 3.733], [8.533, 3.02, 5.088], [8.685, 0.951, 3.276], [2.072, 1.743, 6.866], [0.846, 6.937, 5.545], [9.56, 9.567, 1.982], [9.801, 3.156, 7.576], [10.69, 10.703, 8.031]], "O": [[10.428, 7.258, 2.779], [9.957, 5.0, 3.722], [2.055, 4.565, 0.961], [4.199, 3.334, 4.063], [4.117, 8.501, 0.075], [10.292, 5.345, 1.061], [8.799, 2.034, 9.788], [5.714, 10.356, 7.071], [6.525, 7.88, 6.444], [3.34, 7.362, 6.943], [2.274, 8.813, 3.916], [3.156, 4.375, 6.127], [0.248, 2.927, 1.795], [5.267, 5.778, 10.642], [4.704, 4.692, 8.213], [5.0, 2.194, 1.579], [8.299, 9.617, 6.953], [1.62, 4.423, 7.761], [9.118, 7.426, 6.193], [7.415, 8.304, 0.854], [5.66, 7.298, 2.363], [4.976, 9.022, 4.723], [2.978, 5.887, 9.388], [1.074, 0.752, 3.092], [4.38, 4.718, 2.084], [3.018, 6.853, 1.487], [2.066, 5.253, 3.497], [5.374, 2.119, 7.456], [0.606, 3.694, 5.488], [2.413, 1.742, 0.902], [8.084, 6.137, 2.084], [4.468, 6.089, 4.792], [10.126, 5.857, 7.886], [0.272, 3.724, 10.013], [3.787, 0.175, 3.23], [3.162, 9.415, 8.615], [6.412, 10.513, 2.5], [3.983, 3.347, 10.232], [7.189, 3.708, 8.425], [7.416, 6.049, 4.743]], "Si": [[1.065, 0.446, 6.78], [7.621, 9.307, 10.369], [4.491, 4.522, 5.151], [1.91, 3.31, 6.56], [6.317, 1.048, 6.645], [9.639, 8.56, 3.341], [1.127, 8.622, 5.058], [6.79, 9.215, 7.497], [9.637, 5.863, 2.418], [8.397, 2.608, 8.313], [2.847, 5.338, 2.128], [0.223, 9.718, 0.962], [7.788, 7.462, 5.306], [2.303, 8.661, 7.499], [10.708, 9.21, 9.041], [5.838, 3.684, 7.507], [9.237, 0.195, 7.094], [8.14, 10.584, 2.185], [9.928, 2.792, 5.945], [2.405, 10.188, 3.033], [7.565, 2.0, 4.092], [5.167, 3.416, 2.737], [9.2, 0.606, 10.399], [0.934, 1.501, 1.515], [3.876, 1.937, 0.246], [0.517, 4.141, 0.728], [10.55, 7.041, 6.908], [4.213, 4.916, 9.82], [7.225, 7.491, 2.312]]}}, "run_times": ["melt and quench on the learned potential PET-MAD-S 1.6 (with VASP's single points, to correct its pressure), 6 runs (100 to 103 atoms): 5,505 to 6,876 s each on 4 vCPUs (AMD EPYC).", "r²SCAN+rVV10 relaxation in VASP, 6 runs (100 to 103 atoms): 153 to 367 s each on 16 vCPUs (AMD EPYC, Intel Xeon).", "r²SCAN response to a field in VASP, 4 runs (100 to 103 atoms): 836 to 1,394 s each on 16 vCPUs (AMD EPYC, Intel Xeon).", "r²SCAN+rVV10 force constants in VASP, 4 runs (100 to 103 atoms): 413 to 559 s each on 16 vCPUs (AMD EPYC, Intel Xeon).", "r²SCAN+rVV10 elastic constants in VASP, 6 runs (100 to 103 atoms): 532 to 1,038 s each on 16 vCPUs (AMD EPYC, Intel Xeon).", "HSE06 levels in VASP, 4 runs (100 to 103 atoms): 114 to 431 s each on 16 vCPUs (AMD EPYC, Intel Xeon).", "r²SCAN optical spectrum in VASP, 4 runs (100 to 103 atoms): 295 to 747 s each on 16 vCPUs (AMD EPYC, Intel Xeon)."]}